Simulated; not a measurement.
{"formula": "Rb3CePu3S8", "space_group": "R-3m", "property": "Bader charges", "method": {"name": "r²SCAN+rVV10, with Bader's analysis of the density", "program": "our DFT code", "known_error": "In our tests on over 100 crystals, our DFT code's and VASP's mean charges of an element differed by 0.01 e in the median, and by about 0.3 e at most, in perchlorates, where our DFT code's match a calculation with all the electrons."}, "notes": ["A Bader charge is not an oxidation state: in a salt it's usually smaller, and in an alloy it also counts how the atoms share the space.", "Our own script averages the atoms' charges, and gives any maximum of the density on a bond between two like atoms of a non-metal or metalloid to those atoms.", "Electrons between the atoms, as in an electride, count as an atom's unless the density has a maximum there.", "The values leave out spin–orbit coupling.", "The remaining notes are on the crystal's structure and ground state.", "r²SCAN leaves the 4f electron of trivalent Ce at the Fermi level, which can make an insulator a metal. A partly filled 4f shell has several states in r²SCAN, and a calculation can end in one that is up to 0.1 eV per atom above the lowest.", "A partly filled 5f shell has several states in r²SCAN, and a calculation can end in one that is up to 0.1 eV per atom above the lowest, with another gap and another ranking of the magnetic orders.", "r²SCAN+rVV10 can give a metal moments that are too large, or that the real one lacks, and can choose the wrong order."], "caution": "The crystal's structure or ground state is in some doubt; see the notes after the results.", "structure": {"cell": {"a": 8.233, "c": 22.953}, "sites": [["Rb", "9d", 0.5, 0, 0.5], ["Ce", "3a", 0, 0, 0], ["Pu", "9e", 0.5, 0, 0], ["S", "6c", 0, 0, 0.2687], ["S", "18h", 0.166, 0.834, 0.6034]], "relaxed_in": "r²SCAN+rVV10", "starting_structure": "a calculated one from the Alexandria database"}, "values": {"mean_charges_e": {"Rb": 0.81, "Ce": 1.92, "Pu": 1.88, "S": -1.25}, "mean_basin_volumes_Å3": {"Rb": 28.6, "Ce": 19.3, "Pu": 20.4, "S": 33.5}}, "ground_state": {"method": "r²SCAN+rVV10", "program": "our DFT code", "energy_above_hull_meV_per_atom": 11, "magnetic_order": "ferromagnetic", "kind_of_order_is_decided_in_this_method": false}, "notes_on_the_results": {"notes": ["The basins leave out 3% of the cell, where the density is under 0.001 electrons per bohr³.", "The remaining notes are on the crystal's structure and ground state.", "The ground state's moments on plutonium are the spins alone, without the orbital moments that spin–orbit coupling brings. The real moments on plutonium, and their order, may be quite different, or they may vanish.", "The magnetic order is undecided, since the lowest states are too close to rank with confidence.", "The ground state's Fermi level lies less than 0.1 eV below a gap of about 0.5 eV, with 1 hole between them for every 15 atoms. r²SCAN puts the filled 5f levels of plutonium too high and the empty ones too low, which can close a gap, and then makes its magnetic order unreliable."]}, "run_times": {"this_property": ["Our DFT code, r²SCAN+rVV10 single point with Bader charges (15 atoms, 6×6×6 k-mesh, spin-polarised): 2.7 min on 16 vCPUs (Intel Xeon)."]}}